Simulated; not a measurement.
{"formula": "MnPt2Sn4", "space_group": "R-3m", "property": "Mössbauer parameters", "of": {"nucleus": "119Sn"}, "method": {"name": "r²SCAN", "program": "dft", "known_error": "In our tests its isomer shifts missed 27 measured ones by 0.12 mm/s on average, and its splittings were typically a quarter off, and too large for tin(II)."}, "notes": ["The parameters are for atoms at rest. Velocities are for the γ ray of 23.87 keV. The splitting has the sign of eQVzz, for the excited level's tabulated quadrupole moment Q of −132 mb (Stone, IAEA, INDC(NDS)-0833, 2021). A site's number counts its element's sites in the structure's order.", "The hyperfine field rests on the calculated magnetic order, leaves out its orbital and dipolar parts, and isn't given as a value. At Sb in Pd₂MnSb it was 15% too large (Phys. Rev. C 13, OSTI 7362589).", "The isomer shift is against CaSnO₃ or SnO₂, from the density at the nucleus by a straight line that is fitted to the measured shifts of 27 sites. How well it ranks similar crystals hasn't been tested.", "Spin–orbit coupling is left out, which can move the gradients at and beside Pt and Sn. In our tests it moved some heavy elements' by next to nothing, and Bi's in Bi₂Se₃ by over half.", "The gradients are those of the magnetic state, whose order, uneven filling of the orbitals or slight distortion can give a site a gradient or an asymmetry that the structure's symmetry forbids.", "The remaining notes are on the crystal's structure and ground state.", "r²SCAN puts grey tin, the reference for Sn, about 0.1 eV per atom too far below white tin, the metal (against the real difference in Mehl et al., arXiv:2010.07168). So a metal's formation energy can be about 0.1 eV too high for each Sn atom, as our fit to measured intermetallics also finds, with a wide scatter. That changes its energy above the hull only where elemental Sn is a competing phase.", "r²SCAN can give a metal moments that are too large, or that the real one lacks, and can choose the wrong order."], "values": {"sites": {"Sn1": {"isomer_shift_mm_per_s": 1.86, "quadrupole_splitting_mm_per_s": -0.52, "Vzz_1e21_V_per_m2": 6.29, "asymmetry": 0, "Vzz_axis": "along c (towards a neighbouring Pt)", "contact_hyperfine_field_T": null}, "Sn2": {"isomer_shift_mm_per_s": 1.96, "quadrupole_splitting_mm_per_s": -0.64, "Vzz_1e21_V_per_m2": 7.7, "asymmetry": 0, "Vzz_axis": "along c", "contact_hyperfine_field_T": null}}, "mean_isomer_shift_mm_per_s": 1.91}, "structure": {"cell": {"a": 4.37, "c": 27.448}, "sites": [["Mn", "3a", 0, 0, 0], ["Pt", "6c", 0, 0, 0.0965], ["Sn", "6c", 0, 0, 0.2011], ["Sn", "6c", 0, 0, 0.3851]], "relaxed_in": "r²SCAN", "starting_structure": "a calculated one from the Alexandria database"}, "ground_state": {"method": "r²SCAN", "program": "dft", "energy_above_hull_meV_per_atom": 3, "magnetic_order": "antiferromagnetic"}, "notes_on_the_results": {"notes": ["At Sn1 the calculation gives a contact hyperfine field of size 13.8 T.", "At Sn2 the calculation gives a contact hyperfine field of size 7.9 T.", "By Löwdin's projections, Sn1's valence shell holds 1.44 s and 2.55 p electrons, of which the p orbital along the axis of Vzz holds 0.82 electrons, and the two across it 0.87 each on average; Sn2's valence shell holds 1.57 s and 2.83 p electrons, of which the p orbital along the axis of Vzz holds 0.89 electrons, and the two across it 0.97 each on average. These counts move charge from anions to cations, so they compare only between sites with like neighbours, and to about 0.03 electron. In our tests an imbalance of under 0.2 electron followed the gradient poorly. In a few test crystals an s electron was worth about +3.6 mm/s of shift, and a p electron −0.4."]}, "run_times": {"this_property": ["r²SCAN single point with electric field gradients, 2 runs (14 atoms, spin-polarised): 36 s (361 k-points) and 58 s (675 k-points) on 16 vCPUs (AMD EPYC).", "r²SCAN single point (14 atoms, 361 k-points, spin-polarised): 54 s on 16 vCPUs (AMD EPYC).", "Together these used 39 vCPU-minutes."]}}